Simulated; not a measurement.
{"formula": "C16H16N4O4", "space_group": "P-1", "property": "orbital make-up of the electronic states", "method": {"name": "r²SCAN+rVV10, with Löwdin's projections of the states", "program": "our DFT code", "known_error": "In our tests on 61 crystals, our DFT code and VASP agreed within 0.05 eV on a centre and 1 point on a share nine times in ten, but another choice of orbitals often changes a share by 10 to 60% of itself, and typically moves a centre by 0.1 eV, or by 0.3 for an early metal's d and 0.7 for a metal's p."}, "notes": ["Our DFT code projects the states on free atoms' orbitals, made orthogonal by Löwdin's method, and our own script averages over energy, so counts and shares are approximate.", "A shell's centre is the mean energy of the middle 80% of its filled states, over all its element's atoms, and its marks are the means around their 10% and 90% points. Its count includes its share of the bonds, so a formally empty shell has one too.", "What a shell has below the lowest energy that is counted, as in the 2s bands of N, O and F, is left out, so its count can be short.", "Energies are from the valence-band top, and states are counted down to −12 eV. A shell may have gaps between its marks, so its centre is a mean and needn't be a level. Weight in a distant band can pull a mark far out, and the centre too.", "The shares of the highest filled and the lowest empty state are means over any states that are degenerate with them. Those within 0.3 eV can differ, since a flatter band nearby can outweigh that state.", "The rest of the states lies in shells that aren't named, such as most elements' outer s, or in no orbital, as between the atoms.", "The remaining notes are on the crystal's structure and ground state.", "In a crystal of molecules, the gap in r²SCAN+rVV10 was typically 35 to 45% narrower than by G₀W₀ in our tests."], "values": {"filled_shells": {"C 2p": {"electrons_per_atom": 2.6, "centre_eV": -4.6, "lower_mark_eV": -9.1, "upper_mark_eV": -0.7}, "H 1s": {"electrons_per_atom": 0.6, "centre_eV": -6.3, "lower_mark_eV": -9.8, "upper_mark_eV": -2.9}, "O 2p": {"electrons_per_atom": 4.7, "centre_eV": -2.34, "lower_mark_eV": -6.4, "upper_mark_eV": -0.2}, "N 2p": {"electrons_per_atom": 4.0, "centre_eV": -5.21, "lower_mark_eV": -9.5, "upper_mark_eV": -0.8}}, "shares_within_0.3_eV_of_the_valence_band_top_percent": {"O 2p": 55, "C 2p": 39, "N 2p": 5, "the rest": 2}, "shares_within_0.3_eV_of_the_conduction_band_bottom_percent": {"C 2p": 71, "N 2p": 23, "O 2p": 1, "H 1s": 1, "the rest": 4}, "shares_of_the_highest_filled_state_percent": {"O 2p": 58, "C 2p": 37, "N 2p": 3, "the rest": 1}, "shares_of_the_lowest_empty_state_percent": {"C 2p": 72, "N 2p": 23, "H 1s": 1, "the rest": 4}}, "structure": {"cell": {"a": 5.313, "b": 7.947, "c": 8.822, "alpha": 71.56, "beta": 79.37, "gamma": 72.93}, "sites": [["C", "2i", 0.0465, 0.311, 0.0316], ["C", "2i", 0.0499, 0.8111, 0.5315], ["C", "2i", 0.1295, 0.0734, 0.578], ["C", "2i", 0.1353, 0.5721, 0.0758], ["C", "2i", 0.1781, 0.8837, 0.6089], ["C", "2i", 0.1799, 0.3831, 0.1065], ["C", "2i", 0.273, 0.1511, 0.6562], ["C", "2i", 0.2827, 0.6487, 0.1563], ["H", "2i", 0.0832, 0.1639, 0.055], ["H", "2i", 0.0933, 0.6637, 0.555], ["H", "2i", 0.3197, 0.7905, 0.691], ["H", "2i", 0.3026, 0.9495, 0.8719], ["H", "2i", 0.3212, 0.2927, 0.1896], ["H", "2i", 0.2922, 0.3785, 0.4662], ["H", "2i", 0.4177, 0.3667, 0.6407], ["H", "2i", 0.4908, 0.108, 0.8373], ["O", "2i", 0.2853, 0.815, 0.0971], ["O", "2i", 0.3956, 0.5425, 0.2786], ["N", "2i", 0.3094, 0.3166, 0.5858], ["N", "2i", 0.3716, 0.0552, 0.7932]], "relaxed_in": "r²SCAN+rVV10", "starting_structure": "a measured one from the Crystallography Open Database"}, "ground_state": {"method": "r²SCAN+rVV10", "program": "our DFT code", "energy_above_hull_meV_per_atom": 134, "magnetic_order": "none"}, "notes_on_the_results": {"notes": ["The remaining notes are on the crystal's structure and ground state.", "Its volume ends 7% smaller than in the measured structure from which it began. The calculation leaves out thermal and zero-point expansion."]}, "run_times": {"this_property": ["Our DFT code, r²SCAN+rVV10 single point with density of states (40 atoms, 60 k-points, 616-point k-mesh for the density of states): 51 s on 16 vCPUs (AMD EPYC)."]}}